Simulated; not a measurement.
{"formula": "KPuO2(CO3)", "space_group": "P6_3/mmc", "property": "lattice thermal conductivity", "of": {"temperature_K": 300}, "method": {"name": "the phonons' Boltzmann equation with three-phonon, four-phonon and isotope scattering but none by spins, and wave-like tunnelling between branches, on forces from r²SCAN", "program": "The DFT code, and phono3py 4.13, with our own scripts for the force constants, the four-phonon rates and the isotopes' scattering", "known_error": "In our test of r²SCAN near 300 K on 44 crystals that are bonded in three dimensions, it lay typically 13% above single crystals' measured values and 50% above polycrystals', and one in ten was off by a factor of 2. None of those was a metal or a magnet, or held hydrogen. Our first tests had four-phonon rates from the quartic constants alone. With this record's method, on r²SCAN's or r²SCAN+rVV10's forces from the DFT code, 68 crystals' conductivities near 300 K lay a median of 12% above their measured values, and missed them by a factor of 1.3 on average. Most of those have no molecular ion."}, "notes": ["The conductivity is a mean over directions, for the perfect lattice as it is at 0 K, whether or not that survives to this temperature.", "The force constants were fitted to the forces in 26 randomly displaced supercells, with Born charges found by perturbation theory with PBEsol+U, on the crystal as relaxed in that, with a U of 4 eV on Pu.", "The strongest bonds set the cubic forces' share, which says little of a loosely held atom.", "The carriers' medians are weighted by the heat that each mode carries, and that of the free path needn't be the product of the other two. These medians follow whichever modes still carry the heat, so more scattering can raise them.", "The carriers' speed along a direction is only its part that way, and the figures that name no direction are of the mean.", "Branches are counted from the lowest at each wavevector.", "The phonons' mesh has 405 wavevectors, and a listed mode's share of the heat is that of all its equivalent wavevectors together. The modes nearest Γ also stand for the longer waves that the mesh misses, so their shares, and those of the lowest frequencies, depend on the mesh.", "Tunnelling between branches is in the conductivity, and is left out of the shares of the heat and of the medians.", "An element's sites are numbered in the order in which the structure lists them.", "The heat capacity and the diffusivity too are the vibrations' alone.", "Pu is taken as one isotope, and the defects that radioactive decay leaves in a real crystal, which lower its conductivity, are left out.", "Wavevectors q are in the reciprocal axes of the conventional cell.", "The vibrations are calculated without spin–orbit coupling, which can shift them with such heavy atoms.", "We haven't tested the vibrations of any compound of Np, Pu, Am or Cm against measurement.", "The remaining notes are on the crystal's structure and ground state.", "A partly filled 5f shell has several states in r²SCAN, and a calculation can end in one that is up to 0.1 eV per atom above the lowest, with another gap and another ranking of the magnetic orders.", "r²SCAN puts the filled 5f levels of plutonium too high and the empty ones too low, so the real gap may be much wider than r²SCAN's, as it was by 1.5 to 2 eV in our tests of three dioxides.", "With spin–orbit coupling a gap in r²SCAN is usually too narrow, so it needn't be nearer the real one than the gap without.", "r²SCAN can choose the wrong magnetic order, or give one to a crystal that really has none."], "caution": "The crystal's structure or ground state is in some doubt; see the notes after the results.", "values": {"conductivity_W_per_m_K": 2.7, "conductivity_by_axis_W_per_m_K": {"a": 3.5, "b": 3.5, "c": 1.2}, "isotopically_pure_conductivity_W_per_m_K": null, "conductivity_in_100_nm_grains_W_per_m_K": 2.3, "conductivity_by_axis_within_one_100_nm_grain_W_per_m_K": {"a": 2.9, "b": 2.9, "c": 1.1}, "frequency_below_which_heat_is_carried_in_100_nm_grains_cm-1": {"50%": 70, "90%": 290}, "percent_of_heat_by_the_lowest_three_branches_in_100_nm_grains": 38, "lattice_thermal_diffusivity_mm2_per_s": 1.3, "isochoric_heat_capacity_MJ_per_m3_K": 2.09, "heat_carriers": {"median_free_path_nm": 12, "median_speed_km_per_s": 2.2, "median_lifetime_ps": 5.1, "percent_of_heat_capacity_that_carries_half_the_heat": 2.1}, "heat_carriers_along_the_best_direction": {"median_speed_km_per_s": 1.9, "median_lifetime_ps": 5.2, "percent_of_heat_capacity_that_carries_half_the_heat": 1.4}, "heat_carriers_along_the_worst_direction": {"median_speed_km_per_s": 1.3, "median_lifetime_ps": 4.6, "percent_of_heat_capacity_that_carries_half_the_heat": 1.2}, "frequency_below_which_heat_is_carried_cm-1": {"50%": 65, "90%": 277}, "percent_of_heat_by_frequency_cm-1": {"0 to 100": 71, "100 to 200": 12, "200 to 300": 9, "300 to 400": 1, "400 to 500": 0, "500 to 600": 0, "600 to 700": 0, "700 to 800": 1, "800 to 900": 6}, "percent_of_heat_by_branch": {"1": 6, "2": 13, "3": 24, "4": 6, "5": 14, "6": 8, "7 to 48": 29}, "modes_that_carry_the_most_heat": [{"branch": 3, "at": "q = (1/9, 0, 1/5)", "equivalent_wavevectors": 12, "frequency_cm-1": 44, "speed_km_per_s": 4.2, "lifetime_ps": 12, "percent_of_heat": 7.2}, {"branch": 3, "at": "q = (1/9, 0, 0)", "equivalent_wavevectors": 6, "frequency_cm-1": 41, "speed_km_per_s": 4.7, "lifetime_ps": 16, "percent_of_heat": 7.1}, {"branch": 2, "at": "q = (1/9, 0, 0)", "equivalent_wavevectors": 6, "frequency_cm-1": 23, "speed_km_per_s": 2.6, "lifetime_ps": 23, "percent_of_heat": 3.3}, {"branch": 5, "at": "q = (1/9, 0, 2/5)", "equivalent_wavevectors": 12, "frequency_cm-1": 50, "speed_km_per_s": 3.7, "lifetime_ps": 8.5, "percent_of_heat": 3.0}, {"branch": 2, "at": "q = (1/9, 0, 1/5)", "equivalent_wavevectors": 12, "frequency_cm-1": 26, "speed_km_per_s": 2.5, "lifetime_ps": 12, "percent_of_heat": 2.5}, {"branch": 5, "at": "q = (1/9, 1/9, 1/5)", "equivalent_wavevectors": 12, "frequency_cm-1": 68, "speed_km_per_s": 3.6, "lifetime_ps": 6.9, "percent_of_heat": 2.5}, {"branch": 41, "at": "q = (1/9, 0, 1/5)", "equivalent_wavevectors": 12, "frequency_cm-1": 847, "speed_km_per_s": 7.6, "lifetime_ps": 4.7, "percent_of_heat": 1.9}, {"branch": 5, "at": "q = (2/9, 0, 1/5)", "equivalent_wavevectors": 12, "frequency_cm-1": 77, "speed_km_per_s": 3.5, "lifetime_ps": 5.8, "percent_of_heat": 1.8}], "heat_capacity_weighted_anharmonic_linewidth_percent_of_frequency": 2.7, "cubic_forces_at_classical_thermal_displacements_percent_of_harmonic": 15, "four_phonon_percent_of_heat_carrying_phonons_scattering": 13, "tunnelling_percent_of_conductivity": 6}, "structure": {"cell": {"a": 5.093, "c": 9.94}, "sites": [["K", "2a", 0, 0, 0], ["Pu", "2c", "1/3", "2/3", 0.25], ["C", "2d", "1/3", "2/3", 0.75], ["O", "4f", "1/3", "2/3", 0.0692], ["O", "6h", 0.8122, 0.6244, 0.25]], "relaxed_in": "r²SCAN", "starting_structure": "a measured one from the Crystallography Open Database"}, "ground_state": {"method": "r²SCAN", "program": "dft", "energy_above_hull_meV_per_atom": 0, "magnetic_order": "antiferromagnetic"}, "notes_on_the_results": {"notes": ["The isotopes' scattering is by Tamura's formula, with each atom's density of modes from our own sum over 20,833 wavevectors, in place of phono3py's widths.", "The four-phonon rates are our own sum of the golden rule. Beside the quartic constants, their amplitude has the cubic ones in second order, which cancel much of the quartic term where stiff bonds swing.", "Resonances, which the three-phonon rates already count, are subtracted from the four-phonon ones, and a rate that then falls below zero is set to zero.", "The isotopically pure conductivity isn't given, since it's sensitive to the four-phonon rates. A mode whose rate is set to zero may be left with hardly any scattering but the isotopes'.", "The forces are those of the antiferromagnetic state that was calculated, at 0 K. Its spins then have less symmetry than the crystal, so the fit averages the force constants over their domains, and misses the harmonic forces by 0.4%. Heat that the spins carry is left out, and so is their scattering of phonons. That scattering would lower the lattice's part, above all where the spins are disordered. In our test at 300 K, MnF₂, MnO and MnTe, and NiO and Fe₂O₃ with a U, came out at 0.7 to 1.4 times their measured conductivities, but Cr₂O₃ at 3.4 times.", "The conductivity would be 16% higher without four-phonon scattering, and unchanged in the relaxation-time approximation.", "Our own correction for the longest sound waves, which phono3py's mesh samples poorly, gives 10% of the conductivity.", "The grains' walls are taken to scatter every phonon. The conductivity in grains includes 0.18 W/(m K) of tunnelling, which was calculated again with the walls' scattering added to the modes' widths. The values by axis within one grain include tunnelling.", "Tunnelling isn't calculated again for the mean value without four-phonon scattering, but is held at 0.17 W/(m K).", "By the fitted force constants, the lowest optical mode at Γ is 48 cm⁻¹, moving the atoms mostly perpendicular to c, with 75% of its kinetic energy on Pu and 21% on O (14% on O2); and the lowest mode of the waves that double the cell, at A, is 32 cm⁻¹, moving the atoms mostly perpendicular to c, with 69% of its kinetic energy on Pu and 21% on O (13% on O2). Under 40 cm⁻¹ the fit can be off by tens of cm⁻¹, and can hide a weak instability. A mode can be low because its atoms are heavy, so these shares needn't show which atom is held most loosely.", "A separate calculation of its harmonic spectrum, by frozen waves, found no imaginary mode at its own wavevectors.", "The remaining notes are on the crystal's structure and ground state.", "The ground state's moments on plutonium are the spins alone, without the orbital moments that spin–orbit coupling brings. The real moments on plutonium, and their order, may be quite different, or they may vanish."]}, "run_times": {"this_property": ["Drawing of randomly displaced supercells: 2 s on 4 vCPUs (AMD EPYC).", "r²SCAN single point, 29 runs (spin-polarised): from 1.9 min (96 atoms, 3 k-points) to 9.3 min (160 atoms, 4 k-points) on 16 vCPUs (AMD EPYC), summing to 2.5 h.", "r²SCAN single point, 3 runs (spin-polarised): from 17 min to 18 min (both of those: 160 atoms, 2 k-points) on 32 vCPUs, summing to 52 min.", "PBEsol+U single point, 2 runs (32 atoms, 24 k-points, spin-polarised): 23 to 26 s each on 4 vCPUs (AMD EPYC).", "PBEsol+U single point (32 atoms, 90 k-points, spin-polarised): 20 s on 16 vCPUs (AMD EPYC).", "PBEsol+U search for the lowest filling of the orbitals (32 atoms, 8 k-points, spin-polarised, light settings): 21 s on 4 vCPUs (AMD EPYC).", "PBEsol+U relaxation (32 atoms, 24 k-points, spin-polarised, 7 steps): 57 s on 16 vCPUs (AMD EPYC).", "PBEsol+U single point with band energies, 2 runs (32 atoms, 90 k-points, spin-polarised): 32 s (bands at 37 k-points) and 37 s (bands at 59 k-points) on 16 vCPUs (AMD EPYC).", "PBEsol+U DFPT permittivity and Born charges with their ground state (32 atoms, 24 k-points, spin-polarised): 5.2 min on 16 vCPUs (AMD EPYC).", "phono3py and our own script, phonon Boltzmann transport with three-phonon scattering and randomly sampled four-phonon processes, after a fit of force constants to given forces (16 atoms, 405 three-phonon q-points): 24 min on 16 vCPUs (AMD EPYC).", "Together these used 77 vCPU-hours."]}}